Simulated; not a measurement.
{"formula": "HoCo2In", "space_group": "Pmma", "property": "magnetic ground state among collinear orders", "method": {"name": "r²SCAN", "program": "our DFT code", "known_error": "On metals of V to Ni other than oxides and halides in our tests, it told rightly whether a magnet has a net moment or is an antiferromagnet in 82 of 96, made strong magnets' net moments 14% too large on average, and gave moments to 13 of 22 that have no magnetic order. Its competing phases and elements may have used one too. Put on one zero, their energies agreed within 0.13 meV per atom in nine of ten, but about one magnetic run in fifty ended in another state."}, "notes": ["The moments are spins alone, and a site's is that within a sphere whose radius is about 0.4 of its atom's shortest bond.", "A label such as Co1 counts that element's sites, in the structure's order.", "Ho is calculated as trivalent, with its 4f electrons held in the core, so their moment and levels are left out. Its PAW file is pslibrary's, regenerated with an added f projector that was set by agreement with VASP.", "r²SCAN puts the magnetic metals Cr, Fe and Co too low in energy beside many of their compounds, so one that has been made can seem unstable, most of all where that element is among its competing phases.", "r²SCAN can give a metal moments that are too large, or that the real one lacks, and can choose the wrong order."], "caution": "Some of these results are doubtful; see the notes after them.", "structure": {"cell": {"a": 4.958, "b": 3.982, "c": 7.231}, "sites": [["Ho", "2e", 0.25, 0, 0.2882], ["Co", "2b", 0, 0.5, 0], ["Co", "2e", 0.25, 0, 0.9161], ["In", "2f", 0.25, 0.5, 0.6461]], "relaxed_in": "r²SCAN", "starting_structure": "a calculated one from the Materials Project"}, "values": {"magnetic_order_without_4f_moments": "antiferromagnetic", "kind_of_order_is_decided_in_this_method": false, "net_moment_without_4f_moments_μB_per_formula_unit": 0.0, "site_moments_without_4f_moments_μB": {"Ho": [0.1, -0.1], "Co1": [1.89, -1.89], "Co2": [1.69, -1.69]}, "list_of_orders": [{"order": "the ground state's order (spins opposed in none of the Co1–Co2 pairs at 2.43 Å, none of the Co2–Co2 pairs at 2.76 Å and all at 6.50 Å)", "energy_meV_per_magnetic_atom": -2.5}, {"order": "parallel spins", "energy_meV_per_magnetic_atom": 0}, {"order": "spins opposed in 1/4 of the Co1–Co2 pairs at 2.43 Å, half of the Co2–Co2 pairs at 2.76 Å and half at 6.50 Å", "energy_meV_per_magnetic_atom": 120}, {"order": "spins opposed in all of the Co1–Co2 pairs at 2.43 Å, none of the Co2–Co2 pairs at 2.76 Å and all at 6.50 Å (1.1 to 1.4 μB on Co)", "energy_meV_per_magnetic_atom": 286}]}, "ground_state": {"method": "r²SCAN", "program": "our DFT code", "energy_above_hull_meV_per_atom": 4}, "notes_on_the_results": {"notes": ["By their coarse meshes of k-points, the list's energies can be several meV off.", "The magnetic order is undecided, since the lowest states are too close to rank with confidence. One of them has a net moment of 3.2 μB per formula unit, and the values are for another. Spins are parallel out to 6.36 Å, and opposed in all of the Co2–Co2 pairs at 6.51 Å and in none of the Co1–Co2 pairs at 6.54 Å.", "This is the lowest state found from 20 collinear starts. The list's distances and energies, per Co, are from rougher runs with fewer k-points, on the structure relaxed from parallel spins. With the two compared states relaxed and with the full k-points, this state lies 2.5 meV per Co below parallel spins. The list leaves out further states, from +143 up."]}}